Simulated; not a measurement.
{"formula": "Lu6UO12", "space_group": "R-3", "property": "spin–orbit splittings at the band edges", "method": {"name": "r²SCAN with spin–orbit coupling", "program": "dft", "known_error": "In our tests on 11 semiconductors with no atom heavier than tellurium, r²SCAN's split-off energies were typically 5% under the measured ones (in Carrier and Wei, arXiv:cond-mat/0403409), while its gaps are usually too narrow, and its spin splittings have had only one test against measurement (Sakano et al., arXiv:1205.3005)."}, "notes": ["The bands, and so the gap, were made self-consistent with spin–orbit coupling, with no atom moved.", "The crystal has an inversion, which with time reversal keeps every level twofold, so no band's spins are split.", "r²SCAN puts lutetium's filled 4f level too high, so it may form the valence top here or mix into it, where a real crystal's doesn't.", "Coordinates of k are in the reciprocal axes of the conventional cell.", "The remaining notes are on the crystal's structure and ground state.", "Where empty 5f levels set the gap, that in r²SCAN can be far narrower than a hybrid functional's, and we haven't tested it against measurement.", "With spin–orbit coupling a gap in r²SCAN is usually too narrow, so it needn't be nearer the real one than the gap without."], "structure": {"cell": {"a": 9.786, "c": 9.169}, "sites": [["Lu", "18f", 0.0348, 0.2495, 0.6399], ["U", "3a", 0, 0, 0], ["O", "18f", 0.0281, 0.2178, 0.3955], ["O", "18f", 0.0312, 0.1966, 0.884]], "relaxed_in": "r²SCAN", "starting_structure": "a calculated one from the Materials Project"}, "values": {"r²SCAN_gap_without_the_coupling_eV": 1.85, "r²SCAN_gap_with_the_coupling_eV": 1.66, "valence_top_at": "near k = (0.45, −0.35, 0.4)", "conduction_bottom_at": "zone-boundary point k = (0, 1, 0.5)", "valence_spin_splitting_meV": 0, "valence_spin_splitting_coefficient_α_eV_Å": 0, "conduction_spin_splitting_meV": 0, "conduction_spin_splitting_coefficient_α_eV_Å": 0}, "ground_state": {"method": "r²SCAN", "program": "dft", "energy_above_hull_meV_per_atom": 0, "magnetic_order": "none"}, "notes_on_the_results": {"notes": ["Without the coupling, neither edge is a threefold level that lies clear of the other bands, so no split-off energy is given."]}, "run_times": {"this_property": ["r²SCAN+SOC single point with band energies (19 atoms, 54 k-points, with a search for the band edges over many further k-points): 12 min on 16 vCPUs (AMD EPYC)."]}}